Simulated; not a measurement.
{"formula": "K3CuCd2F9", "space_group": "C2/m", "property": "effective masses", "method": {"name": "r²SCAN without spin–orbit coupling or phonons, as the bare bands' conductivity masses, averaged over each edge's carriers at 300 K", "program": "The DFT code and BoltzTraP2 26.3.1"}, "notes": ["A carrier's mass is the harmonic mean over directions.", "The distance to the next band is the least at one k-point, among the states within 0.1 eV of the edge.", "The moments are held in their order, which a real crystal may have lost at 300 K. Another order, even of nearly the same energy, can halve or double a heavy mass.", "Values are capped at 50 mₑ. A heavier mass is only rough, and the interpolation's noise can make it far too light.", "The remaining notes are on the crystal's structure and ground state.", "r²SCAN can choose the wrong magnetic order, or give one to a crystal that really has none."], "caution": "Some of these results are doubtful; see the notes after them.", "values": {"electron_mass_mₑ": 7.2, "electron_masses_by_direction_mₑ": {"along b": 3.5, "at 21° from [101]": 8.3, "at 2° from [10−1]": "over 50"}, "electron_density_of_states_mass_mₑ": 6.8, "effective_density_of_conduction_states_at_300_K_per_cm3": 4.4e+20, "distance_to_the_next_conduction_band_of_its_spin_eV": 1.59, "hole_mass_mₑ": 3.4, "hole_masses_by_direction_mₑ": {"along b": 1.6, "at 19° from [10−1]": 4.2, "along [101]": "over 50"}, "hole_density_of_states_mass_mₑ": 4.9, "effective_density_of_valence_states_at_300_K_per_cm3": 2.8e+20, "distance_to_the_next_valence_band_of_its_spin_eV": 0.64}, "structure": {"cell": {"a": 10.344, "b": 6.036, "c": 7.371, "beta": 92.12}, "sites": [["K", "2a", 0, 0, 0], ["K", "4i", 0.3388, 0, 0.3259], ["Cu", "2c", 0, 0, 0.5], ["Cd", "4i", 0.3269, 0, 0.8163], ["F", "2b", 0, 0.5, 0], ["F", "4e", 0.25, 0.25, 0], ["F", "4i", 0.126, 0, 0.6902], ["F", "8j", 0.104, 0.2438, 0.3655]], "relaxed_in": "r²SCAN", "starting_structure": "a calculated one from the Alexandria database"}, "ground_state": {"method": "r²SCAN", "program": "dft", "energy_above_hull_meV_per_atom": 26, "magnetic_order": "antiferromagnetic"}, "notes_on_the_results": {"notes": ["Electrons: 3.50 mₑ along b, 8.28 at 21° from [101] and 100 at 2° from [10−1], with a harmonic mean of 7.21. Their density-of-states mass, with all bands and valleys, is 6.79 mₑ. At the edge's own wavevector, the next band of its spin lies 1.59 eV higher. Among the states within 0.1 eV of the edge, that vertical distance is no smaller.", "Holes: 1.57 mₑ along b, 4.17 at 19° from [10−1] and 71000 along [101], with a harmonic mean of 3.43. Their density-of-states mass, with all bands and valleys, is 4.94 mₑ. At the edge's own wavevector, the next band of its spin lies 0.64 eV lower. Among the states within 0.1 eV of the edge, that vertical distance is no smaller.", "HSE06 puts a band edge in another valley, so the masses may differ from these.", "The gap of these bands, 1.01 eV, is well under HSE06's, 4.09, but HSE06 can overstate the gaps of such compounds, so either may be the nearer.", "The magnetic cell is twice as large as the crystal's primitive cell. That folds the bands, so the next band can be the same one, brought from another wavevector.", "The remaining notes are on the crystal's structure and ground state.", "The crystal's relaxation began in space group P-3m1 with 15 atoms in the primitive cell, and didn't keep that symmetry.", "Without a U, the gap in r²SCAN of a compound with moments on an open d shell can be several times too narrow."], "on_the_method": {"known_error": "We have no test on magnets or on bands as narrow as its electrons' and holes', whose masses depend strongly on the functional, and whose real carriers often hop as small polarons."}}, "run_times": {"this_property": ["r²SCAN single point with band energies, 6 runs (30 atoms, 96 k-points, spin-polarised): from 36 s (bands at 1 k-point) to 5.9 min (bands at 320 k-points) on 16 vCPUs (Intel Xeon), summing to 14 min.", "BoltzTraP2, band interpolation and Boltzmann transport (30 atoms, 4 bands, 292 irreducible k-points): 3 s on 4 vCPUs (Intel Xeon).", "Together these used 3.7 vCPU-hours."]}}